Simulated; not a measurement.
{"series": "Pairs of H in oxygen vacancies in amorphous In–Zn oxides", "what_changes": "Zn's share of the cations, and the rate of cooling where the members' names differ in it", "about": "These values are gathered from the members' own records, and the series may have further members that aren't given here. A pair of members is compared in the methods that have both. The methods disagree on it if two put it in opposite orders, each by more than any stated margin, and it's otherwise too close to tell if one is within that margin. Signs are counted likewise. A percentage is null where the mean size is within the margin. Agreement between methods doesn't show that they're right.", "quantities": [{"quantity": "the share of sites that aren't at charge +2 with the Fermi level at the conduction edge, before any hop, in %", "methods_and_checks": ["Plane-wave PAW DFT, in periodic amorphous cells of about 72 metal atoms that a learned potential quenched and r²SCAN relaxed. r²SCAN found the structures, and the hybrids are single points there. DD-PBE0 has 1/ε∞ of exact exchange, and HISS is a double range-separated hybrid. \"HSE06, relaxed\" is no single point, but has each structure converged again in HSE06. At each charge DFT relaxed starting structures about the site, and for a full shell that stayed there a learned potential proposed more. The lowest form at the site was taken, which needn't be the lowest in the cell. Where hops were searched, it then settled, step by step, into any lower minimum that it reaches with its electrons kept, either over less than 0.2 eV or, if that minimum is no hop away, by a way no higher than its lowest hop. Values are for the settled form unless they say otherwise. At charge 0 only forms with both H on metals were searched, and others may lie lower. At +2, which was searched less widely, the pair is H₂, or one H on metal with a hydroxyl near it. A formation energy has the Fermi level at the conduction edge, counts O from ½O₂ and H from ½H₂ at rest, and has Kumagai and Oba's correction for a charge's images. A level (q/q′) is the Fermi level at which those charges tie. Levels are counted from the same method's conduction edge in the perfect cell, with its atoms at rest, so a negative one is in the gap and a positive one in the band. A site that traps nothing in r²SCAN counts as a donor in the hybrids too, in which no search was made. From each method's conduction edge, 29 levels lay on average 0.57 eV higher in r²SCAN than in the RPA with G₀W₀'s edge, and 0.40 higher in HSE06 (19 and 14% of G₀W₀'s gap). DD-PBE0's and HISS's differed from the RPA's by 2 and 5% of it (root mean squares), though their gaps are 17% wider. In a larger sample r²SCAN's offset from the RPA was about 60% greater in Ga₂O₃ than in In-rich films, and HSE06's 35% (from seven and eight levels), so both probably understate a fall in levels with Ga. Shallow forms may ionise in a larger cell, and are commonest in films with little Ga. We found no measured thermodynamic level or formation energy of this defect in an amorphous film, so those and their trends with composition are unchecked. HSE06's gap of amorphous InGaZnO₄ is 21% under measured ones, and DD-PBE0's and HISS's are 8 to 9% over."], "members": [{"member": "In:Ga:Zn = 1:0:0, cooled at 30 K/ps", "note": "Of 7 sites.", "r²SCAN": 0.0, "HSE06": 0.0, "DD-PBE0": 0.0, "HISS": 0.0}, {"member": "In:Ga:Zn = 5:0:1, cooled at 30 K/ps", "note": "Of 7 sites.", "r²SCAN": 0.0, "HSE06": 0.0, "DD-PBE0": 0.0, "HISS": 0.0}, {"member": "In:Ga:Zn = 2:0:1, cooled at 30 K/ps", "note": "Of 8 sites.", "r²SCAN": 0.0, "HSE06": 0.0, "DD-PBE0": 0.0, "HISS": 0.0}, {"member": "In:Ga:Zn = 1:0:1, cooled at 10 K/ps", "note": "Of 7 sites.", "r²SCAN": 0.0, "HSE06": 0.0, "DD-PBE0": 0.0, "HISS": 0.0}, {"member": "In:Ga:Zn = 1:0:2, cooled at 10 K/ps", "note": "Of 7 sites.", "r²SCAN": 0.0, "HSE06": 0.0, "DD-PBE0": 0.0, "HISS": 0.0}, {"member": "In:Ga:Zn = 1:0:3, cooled at 30 K/ps", "note": "Of 7 sites.", "r²SCAN": 0.0, "HSE06": 0.0, "DD-PBE0": 0.0, "HISS": 0.0}, {"member": "In:Ga:Zn = 1:0:5, cooled at 30 K/ps", "note": "Of 6 sites.", "r²SCAN": 0.0, "HSE06": 0.0, "DD-PBE0": 0.0, "HISS": 17.0}], "agreement": {"margin": 29.0, "all methods": {"on_each_member's_sign": {"agree": 0, "disagree": 0, "too_close_to_tell": 7}, "on_each_pair's_order": {"agree": 0, "disagree": 0, "too_close_to_tell": 21}}, "HSE06 against r²SCAN": {"on_each_member's_sign": {"agree": 0, "disagree": 0, "too_close_to_tell": 7}, "on_each_pair's_order": {"agree": 0, "disagree": 0, "too_close_to_tell": 21}, "mean_difference": 0.0, "mean_absolute_difference_as_percent_of_the_mean_size": null, "mean_absolute_difference_in_changes_between_members_as_percent_of_their_mean_size": null}, "DD-PBE0 against r²SCAN": {"on_each_member's_sign": {"agree": 0, "disagree": 0, "too_close_to_tell": 7}, "on_each_pair's_order": {"agree": 0, "disagree": 0, "too_close_to_tell": 21}, "mean_difference": 0.0, "mean_absolute_difference_as_percent_of_the_mean_size": null, "mean_absolute_difference_in_changes_between_members_as_percent_of_their_mean_size": null}, "HISS against r²SCAN": {"on_each_member's_sign": {"agree": 0, "disagree": 0, "too_close_to_tell": 7}, "on_each_pair's_order": {"agree": 0, "disagree": 0, "too_close_to_tell": 21}, "mean_difference": 2.43, "mean_absolute_difference_as_percent_of_the_mean_size": null, "mean_absolute_difference_in_changes_between_members_as_percent_of_their_mean_size": null}}}, {"quantity": "the mean over sites of the level (+2/0) from the conduction edge, in eV", "methods_and_checks": ["Plane-wave PAW DFT, in periodic amorphous cells of about 72 metal atoms that a learned potential quenched and r²SCAN relaxed. r²SCAN found the structures, and the hybrids are single points there. DD-PBE0 has 1/ε∞ of exact exchange, and HISS is a double range-separated hybrid. \"HSE06, relaxed\" is no single point, but has each structure converged again in HSE06. At each charge DFT relaxed starting structures about the site, and for a full shell that stayed there a learned potential proposed more. The lowest form at the site was taken, which needn't be the lowest in the cell. Where hops were searched, it then settled, step by step, into any lower minimum that it reaches with its electrons kept, either over less than 0.2 eV or, if that minimum is no hop away, by a way no higher than its lowest hop. Values are for the settled form unless they say otherwise. At charge 0 only forms with both H on metals were searched, and others may lie lower. At +2, which was searched less widely, the pair is H₂, or one H on metal with a hydroxyl near it. A formation energy has the Fermi level at the conduction edge, counts O from ½O₂ and H from ½H₂ at rest, and has Kumagai and Oba's correction for a charge's images. A level (q/q′) is the Fermi level at which those charges tie. Levels are counted from the same method's conduction edge in the perfect cell, with its atoms at rest, so a negative one is in the gap and a positive one in the band. A site that has no such form, as one that traps nothing, has no value. Two sites of a cell that give the same values, as where they lead to one form, count once. The methods share their sites, so they can agree on a difference that is only the sites' scatter, and the margin is only about one standard error of a difference. From each method's conduction edge, 29 levels lay on average 0.57 eV higher in r²SCAN than in the RPA with G₀W₀'s edge, and 0.40 higher in HSE06 (19 and 14% of G₀W₀'s gap). DD-PBE0's and HISS's differed from the RPA's by 2 and 5% of it (root mean squares), though their gaps are 17% wider. In a larger sample r²SCAN's offset from the RPA was about 60% greater in Ga₂O₃ than in In-rich films, and HSE06's 35% (from seven and eight levels), so both probably understate a fall in levels with Ga. Shallow forms may ionise in a larger cell, and are commonest in films with little Ga. We found no measured thermodynamic level or formation energy of this defect in an amorphous film, so those and their trends with composition are unchecked. HSE06's gap of amorphous InGaZnO₄ is 21% under measured ones, and DD-PBE0's and HISS's are 8 to 9% over."], "members": [{"member": "In:Ga:Zn = 1:0:0, cooled at 30 K/ps", "note": "Over 6 of 7 sites, with a standard error of about 0.10.", "r²SCAN": 1.31, "HSE06": 1.19, "DD-PBE0": 0.92, "HISS": 0.82, "HSE06, relaxed": 1.16}, {"member": "In:Ga:Zn = 5:0:1, cooled at 30 K/ps", "note": "Over 6 of 7 sites, with a standard error of about 0.07.", "r²SCAN": 1.31, "HSE06": 1.22, "DD-PBE0": 0.93, "HISS": 0.88, "HSE06, relaxed": 1.17}, {"member": "In:Ga:Zn = 2:0:1, cooled at 30 K/ps", "note": "Over 7 of 8 sites, with a standard error of about 0.04.", "r²SCAN": 1.18, "HSE06": 1.04, "DD-PBE0": 0.76, "HISS": 0.66, "HSE06, relaxed": 1.01}, {"member": "In:Ga:Zn = 1:0:1, cooled at 10 K/ps", "note": "Over 7 of 7 sites, with a standard error of about 0.10.", "r²SCAN": 1.21, "HSE06": 1.07, "DD-PBE0": 0.77, "HISS": 0.73}, {"member": "In:Ga:Zn = 1:0:2, cooled at 10 K/ps", "note": "Over 7 of 7 sites, with a standard error of about 0.07.", "r²SCAN": 0.9, "HSE06": 0.76, "DD-PBE0": 0.45, "HISS": 0.4, "HSE06, relaxed": 0.73}, {"member": "In:Ga:Zn = 1:0:3, cooled at 30 K/ps", "note": "Over 7 of 7 sites, with a standard error of about 0.07.", "r²SCAN": 0.96, "HSE06": 0.8, "DD-PBE0": 0.49, "HISS": 0.47, "HSE06, relaxed": 0.78}, {"member": "In:Ga:Zn = 1:0:5, cooled at 30 K/ps", "note": "Over 6 of 6 sites, with a standard error of about 0.06.", "r²SCAN": 0.73, "HSE06": 0.54, "DD-PBE0": 0.23, "HISS": 0.14, "HSE06, relaxed": 0.52}], "agreement": {"margin": 0.14, "all methods": {"on_each_member's_sign": {"agree": 6, "disagree": 0, "too_close_to_tell": 1}, "on_each_pair's_order": {"agree": 14, "disagree": 0, "too_close_to_tell": 7}}, "HSE06 against r²SCAN": {"on_each_member's_sign": {"agree": 7, "disagree": 0}, "on_each_pair's_order": {"agree": 14, "disagree": 0, "too_close_to_tell": 7}, "mean_difference": -0.14, "mean_absolute_difference_as_percent_of_the_mean_size": 12.9, "mean_absolute_difference_in_changes_between_members_as_percent_of_their_mean_size": 13.5}, "DD-PBE0 against r²SCAN": {"on_each_member's_sign": {"agree": 7, "disagree": 0}, "on_each_pair's_order": {"agree": 14, "disagree": 0, "too_close_to_tell": 7}, "mean_difference": -0.436, "mean_absolute_difference_as_percent_of_the_mean_size": 40.1, "mean_absolute_difference_in_changes_between_members_as_percent_of_their_mean_size": 19.6}, "HISS against r²SCAN": {"on_each_member's_sign": {"agree": 6, "disagree": 0, "too_close_to_tell": 1}, "on_each_pair's_order": {"agree": 14, "disagree": 0, "too_close_to_tell": 7}, "mean_difference": -0.5, "mean_absolute_difference_as_percent_of_the_mean_size": 46.1, "mean_absolute_difference_in_changes_between_members_as_percent_of_their_mean_size": 20.3}, "HSE06, relaxed against r²SCAN": {"on_each_member's_sign": {"agree": 6, "disagree": 0}, "on_each_pair's_order": {"agree": 11, "disagree": 0, "too_close_to_tell": 4}, "mean_difference": -0.17, "mean_absolute_difference_as_percent_of_the_mean_size": 16.0, "mean_absolute_difference_in_changes_between_members_as_percent_of_their_mean_size": 10.1}}}, {"quantity": "the mean over sites of the level (+2/0) from the conduction edge once each charge has made the most downhill of its lowest few hops, if any, in eV", "methods_and_checks": ["Plane-wave PAW DFT, in periodic amorphous cells of about 72 metal atoms that a learned potential quenched and r²SCAN relaxed. r²SCAN found the structures, and the hybrids are single points there. DD-PBE0 has 1/ε∞ of exact exchange, and HISS is a double range-separated hybrid. \"HSE06, relaxed\" is no single point, but has each structure converged again in HSE06. At each charge DFT relaxed starting structures about the site, and for a full shell that stayed there a learned potential proposed more. The lowest form at the site was taken, which needn't be the lowest in the cell. Where hops were searched, it then settled, step by step, into any lower minimum that it reaches with its electrons kept, either over less than 0.2 eV or, if that minimum is no hop away, by a way no higher than its lowest hop. Values are for the settled form unless they say otherwise. At charge 0 only forms with both H on metals were searched, and others may lie lower. At +2, which was searched less widely, the pair is H₂, or one H on metal with a hydroxyl near it. A formation energy has the Fermi level at the conduction edge, counts O from ½O₂ and H from ½H₂ at rest, and has Kumagai and Oba's correction for a charge's images. A level (q/q′) is the Fermi level at which those charges tie. Levels are counted from the same method's conduction edge in the perfect cell, with its atoms at rest, so a negative one is in the gap and a positive one in the band. A site that has no such form, as one that traps nothing, has no value. Two sites of a cell that give the same values, as where they lead to one form, count once. The methods share their sites, so they can agree on a difference that is only the sites' scatter, and the margin is only about one standard error of a difference. From each method's conduction edge, 29 levels lay on average 0.57 eV higher in r²SCAN than in the RPA with G₀W₀'s edge, and 0.40 higher in HSE06 (19 and 14% of G₀W₀'s gap). DD-PBE0's and HISS's differed from the RPA's by 2 and 5% of it (root mean squares), though their gaps are 17% wider. In a larger sample r²SCAN's offset from the RPA was about 60% greater in Ga₂O₃ than in In-rich films, and HSE06's 35% (from seven and eight levels), so both probably understate a fall in levels with Ga. Shallow forms may ionise in a larger cell, and are commonest in films with little Ga. We found no measured thermodynamic level or formation energy of this defect in an amorphous film, so those and their trends with composition are unchecked. HSE06's gap of amorphous InGaZnO₄ is 21% under measured ones, and DD-PBE0's and HISS's are 8 to 9% over."], "members": [{"member": "In:Ga:Zn = 1:0:0, cooled at 30 K/ps", "note": "Over 7 of 7 sites, with a standard error of about 0.08.", "r²SCAN": 1.19, "HSE06": 1.09, "DD-PBE0": 0.81, "HISS": 0.74}, {"member": "In:Ga:Zn = 5:0:1, cooled at 30 K/ps", "note": "Over 7 of 7 sites, with a standard error of about 0.07.", "r²SCAN": 1.22, "HSE06": 1.09, "DD-PBE0": 0.81, "HISS": 0.79}, {"member": "In:Ga:Zn = 2:0:1, cooled at 30 K/ps", "note": "Over 7 of 8 sites, with a standard error of about 0.06.", "r²SCAN": 1.13, "HSE06": 0.99, "DD-PBE0": 0.7, "HISS": 0.62, "HSE06, relaxed": 0.95}, {"member": "In:Ga:Zn = 1:0:1, cooled at 10 K/ps", "note": "Over 7 of 7 sites, with a standard error of about 0.13.", "r²SCAN": 1.03, "HSE06": 0.89, "DD-PBE0": 0.6, "HISS": 0.57}, {"member": "In:Ga:Zn = 1:0:2, cooled at 10 K/ps", "note": "Over 7 of 7 sites, with a standard error of about 0.07.", "r²SCAN": 0.89, "HSE06": 0.73, "DD-PBE0": 0.43, "HISS": 0.38, "HSE06, relaxed": 0.7}, {"member": "In:Ga:Zn = 1:0:3, cooled at 30 K/ps", "note": "Over 7 of 7 sites, with a standard error of about 0.04.", "r²SCAN": 0.88, "HSE06": 0.73, "DD-PBE0": 0.41, "HISS": 0.38, "HSE06, relaxed": 0.7}, {"member": "In:Ga:Zn = 1:0:5, cooled at 30 K/ps", "note": "Over 5 of 6 sites, with a standard error of about 0.07.", "r²SCAN": 0.76, "HSE06": 0.57, "DD-PBE0": 0.25, "HSE06, relaxed": 0.55}]}, {"quantity": "the mean over sites of the formation energy at charge +2, in eV", "methods_and_checks": ["Plane-wave PAW DFT, in periodic amorphous cells of about 72 metal atoms that a learned potential quenched and r²SCAN relaxed. r²SCAN found the structures, and the hybrids are single points there. DD-PBE0 has 1/ε∞ of exact exchange, and HISS is a double range-separated hybrid. \"HSE06, relaxed\" is no single point, but has each structure converged again in HSE06. At each charge DFT relaxed starting structures about the site, and for a full shell that stayed there a learned potential proposed more. The lowest form at the site was taken, which needn't be the lowest in the cell. Where hops were searched, it then settled, step by step, into any lower minimum that it reaches with its electrons kept, either over less than 0.2 eV or, if that minimum is no hop away, by a way no higher than its lowest hop. Values are for the settled form unless they say otherwise. At charge 0 only forms with both H on metals were searched, and others may lie lower. At +2, which was searched less widely, the pair is H₂, or one H on metal with a hydroxyl near it. A formation energy has the Fermi level at the conduction edge, counts O from ½O₂ and H from ½H₂ at rest, and has Kumagai and Oba's correction for a charge's images. A level (q/q′) is the Fermi level at which those charges tie. Levels are counted from the same method's conduction edge in the perfect cell, with its atoms at rest, so a negative one is in the gap and a positive one in the band. A site that has no such form, as one that traps nothing, has no value. Two sites of a cell that give the same values, as where they lead to one form, count once. The methods share their sites, so they can agree on a difference that is only the sites' scatter, and the margin is only about one standard error of a difference. From each method's conduction edge, 29 levels lay on average 0.57 eV higher in r²SCAN than in the RPA with G₀W₀'s edge, and 0.40 higher in HSE06 (19 and 14% of G₀W₀'s gap). DD-PBE0's and HISS's differed from the RPA's by 2 and 5% of it (root mean squares), though their gaps are 17% wider. In a larger sample r²SCAN's offset from the RPA was about 60% greater in Ga₂O₃ than in In-rich films, and HSE06's 35% (from seven and eight levels), so both probably understate a fall in levels with Ga. Shallow forms may ionise in a larger cell, and are commonest in films with little Ga. We found no measured thermodynamic level or formation energy of this defect in an amorphous film, so those and their trends with composition are unchecked. HSE06's gap of amorphous InGaZnO₄ is 21% under measured ones, and DD-PBE0's and HISS's are 8 to 9% over."], "members": [{"member": "In:Ga:Zn = 1:0:0, cooled at 30 K/ps", "note": "Over 7 of 7 sites, with a standard error of about 0.13."}, {"member": "In:Ga:Zn = 5:0:1, cooled at 30 K/ps", "note": "Over 7 of 7 sites, with a standard error of about 0.14.", "r²SCAN": 1.11, "HSE06": 1.16, "DD-PBE0": 1.72, "HISS": 2.08, "HSE06, relaxed": 1.25}, {"member": "In:Ga:Zn = 2:0:1, cooled at 30 K/ps", "note": "Over 8 of 8 sites, with a standard error of about 0.12.", "r²SCAN": 1.21, "HSE06": 1.3, "DD-PBE0": 1.88, "HISS": 2.21, "HSE06, relaxed": 1.39}, {"member": "In:Ga:Zn = 1:0:1, cooled at 10 K/ps", "note": "Over 6 of 7 sites, with a standard error of about 0.09.", "r²SCAN": 1.6, "HSE06": 1.74, "DD-PBE0": 2.33, "HISS": 2.7, "HSE06, relaxed": 1.79}, {"member": "In:Ga:Zn = 1:0:2, cooled at 10 K/ps", "note": "Over 7 of 7 sites, with a standard error of about 0.11.", "r²SCAN": 1.74, "HSE06": 1.89, "DD-PBE0": 2.5, "HISS": 2.78, "HSE06, relaxed": 1.95}, {"member": "In:Ga:Zn = 1:0:3, cooled at 30 K/ps", "note": "Over 7 of 7 sites, with a standard error of about 0.15.", "r²SCAN": 1.9, "HSE06": 2.12, "DD-PBE0": 2.74, "HISS": 3.0, "HSE06, relaxed": 2.16}, {"member": "In:Ga:Zn = 1:0:5, cooled at 30 K/ps", "note": "Over 6 of 6 sites, with a standard error of about 0.17.", "r²SCAN": 2.04, "HSE06": 2.22, "DD-PBE0": 2.84, "HISS": 3.05, "HSE06, relaxed": 2.26}]}, {"quantity": "the mean over sites of the formation energy at charge 0, in eV", "methods_and_checks": ["Plane-wave PAW DFT, in periodic amorphous cells of about 72 metal atoms that a learned potential quenched and r²SCAN relaxed. r²SCAN found the structures, and the hybrids are single points there. DD-PBE0 has 1/ε∞ of exact exchange, and HISS is a double range-separated hybrid. \"HSE06, relaxed\" is no single point, but has each structure converged again in HSE06. At each charge DFT relaxed starting structures about the site, and for a full shell that stayed there a learned potential proposed more. The lowest form at the site was taken, which needn't be the lowest in the cell. Where hops were searched, it then settled, step by step, into any lower minimum that it reaches with its electrons kept, either over less than 0.2 eV or, if that minimum is no hop away, by a way no higher than its lowest hop. Values are for the settled form unless they say otherwise. At charge 0 only forms with both H on metals were searched, and others may lie lower. At +2, which was searched less widely, the pair is H₂, or one H on metal with a hydroxyl near it. A formation energy has the Fermi level at the conduction edge, counts O from ½O₂ and H from ½H₂ at rest, and has Kumagai and Oba's correction for a charge's images. A level (q/q′) is the Fermi level at which those charges tie. Levels are counted from the same method's conduction edge in the perfect cell, with its atoms at rest, so a negative one is in the gap and a positive one in the band. A site that has no such form, as one that traps nothing, has no value. Two sites of a cell that give the same values, as where they lead to one form, count once. The methods share their sites, so they can agree on a difference that is only the sites' scatter, and the margin is only about one standard error of a difference. From each method's conduction edge, 29 levels lay on average 0.57 eV higher in r²SCAN than in the RPA with G₀W₀'s edge, and 0.40 higher in HSE06 (19 and 14% of G₀W₀'s gap). DD-PBE0's and HISS's differed from the RPA's by 2 and 5% of it (root mean squares), though their gaps are 17% wider. In a larger sample r²SCAN's offset from the RPA was about 60% greater in Ga₂O₃ than in In-rich films, and HSE06's 35% (from seven and eight levels), so both probably understate a fall in levels with Ga. Shallow forms may ionise in a larger cell, and are commonest in films with little Ga. We found no measured thermodynamic level or formation energy of this defect in an amorphous film, so those and their trends with composition are unchecked. HSE06's gap of amorphous InGaZnO₄ is 21% under measured ones, and DD-PBE0's and HISS's are 8 to 9% over."], "members": [{"member": "In:Ga:Zn = 1:0:0, cooled at 30 K/ps", "note": "Over 6 of 7 sites, with a standard error of about 0.23.", "r²SCAN": 4.1, "HSE06": 3.87, "DD-PBE0": 3.87, "HISS": 4.04, "HSE06, relaxed": 3.87}, {"member": "In:Ga:Zn = 5:0:1, cooled at 30 K/ps", "note": "Over 6 of 7 sites, with a standard error of about 0.17.", "r²SCAN": 3.74, "HSE06": 3.59, "DD-PBE0": 3.59, "HISS": 3.84, "HSE06, relaxed": 3.59}, {"member": "In:Ga:Zn = 2:0:1, cooled at 30 K/ps", "note": "Over 7 of 8 sites, with a standard error of about 0.12.", "r²SCAN": 3.58, "HSE06": 3.38, "DD-PBE0": 3.38, "HISS": 3.52, "HSE06, relaxed": 3.38}, {"member": "In:Ga:Zn = 1:0:1, cooled at 10 K/ps", "note": "Over 6 of 7 sites, with a standard error of about 0.20.", "r²SCAN": 4.07, "HSE06": 3.91, "DD-PBE0": 3.91, "HISS": 4.17, "HSE06, relaxed": 3.91}, {"member": "In:Ga:Zn = 1:0:2, cooled at 10 K/ps", "note": "Over 7 of 7 sites, with a standard error of about 0.23.", "r²SCAN": 3.54, "HSE06": 3.4, "DD-PBE0": 3.4, "HISS": 3.58, "HSE06, relaxed": 3.4}, {"member": "In:Ga:Zn = 1:0:3, cooled at 30 K/ps", "note": "Over 7 of 7 sites, with a standard error of about 0.11.", "r²SCAN": 3.82, "HSE06": 3.73, "DD-PBE0": 3.72, "HISS": 3.94, "HSE06, relaxed": 3.72}, {"member": "In:Ga:Zn = 1:0:5, cooled at 30 K/ps", "note": "Over 6 of 6 sites, with a standard error of about 0.15.", "r²SCAN": 3.49, "HSE06": 3.3, "DD-PBE0": 3.3, "HISS": 3.33, "HSE06, relaxed": 3.3}], "agreement": {"margin": 0.32, "all methods": {"on_each_member's_sign": {"agree": 7, "disagree": 0}, "on_each_pair's_order": {"agree": 7, "disagree": 0, "too_close_to_tell": 14}}, "HSE06 against r²SCAN": {"on_each_member's_sign": {"agree": 7, "disagree": 0}, "on_each_pair's_order": {"agree": 7, "disagree": 0, "too_close_to_tell": 14}, "mean_difference": -0.166, "mean_absolute_difference_as_percent_of_the_mean_size": 4.4, "mean_absolute_difference_in_changes_between_members_as_percent_of_their_mean_size": null}, "DD-PBE0 against r²SCAN": {"on_each_member's_sign": {"agree": 7, "disagree": 0}, "on_each_pair's_order": {"agree": 7, "disagree": 0, "too_close_to_tell": 14}, "mean_difference": -0.167, "mean_absolute_difference_as_percent_of_the_mean_size": 4.4, "mean_absolute_difference_in_changes_between_members_as_percent_of_their_mean_size": null}, "HISS against r²SCAN": {"on_each_member's_sign": {"agree": 7, "disagree": 0}, "on_each_pair's_order": {"agree": 8, "disagree": 0, "too_close_to_tell": 13}, "mean_difference": 0.0114, "mean_absolute_difference_in_changes_between_members_as_percent_of_their_mean_size": null}, "HSE06, relaxed against r²SCAN": {"on_each_member's_sign": {"agree": 7, "disagree": 0}, "on_each_pair's_order": {"agree": 7, "disagree": 0, "too_close_to_tell": 14}, "mean_difference": -0.167, "mean_absolute_difference_as_percent_of_the_mean_size": 4.4, "mean_absolute_difference_in_changes_between_members_as_percent_of_their_mean_size": null}}}, {"quantity": "the mean over sites of the energy of filling the same site's vacancy from H₂, from charge 0 to 0, for each H and with electrons at the conduction edge, in eV", "methods_and_checks": ["Plane-wave PAW DFT, in periodic amorphous cells of about 72 metal atoms that a learned potential quenched and r²SCAN relaxed. r²SCAN found the structures, and the hybrids are single points there. DD-PBE0 has 1/ε∞ of exact exchange, and HISS is a double range-separated hybrid. \"HSE06, relaxed\" is no single point, but has each structure converged again in HSE06. At each charge DFT relaxed starting structures about the site, and for a full shell that stayed there a learned potential proposed more. The lowest form at the site was taken, which needn't be the lowest in the cell. Where hops were searched, it then settled, step by step, into any lower minimum that it reaches with its electrons kept, either over less than 0.2 eV or, if that minimum is no hop away, by a way no higher than its lowest hop. Values are for the settled form unless they say otherwise. At charge 0 only forms with both H on metals were searched, and others may lie lower. At +2, which was searched less widely, the pair is H₂, or one H on metal with a hydroxyl near it. A formation energy has the Fermi level at the conduction edge, counts O from ½O₂ and H from ½H₂ at rest, and has Kumagai and Oba's correction for a charge's images. A level (q/q′) is the Fermi level at which those charges tie. Levels are counted from the same method's conduction edge in the perfect cell, with its atoms at rest, so a negative one is in the gap and a positive one in the band. A site that has no such form, as one that traps nothing, has no value. Two sites of a cell that give the same values, as where they lead to one form, count once. The methods share their sites, so they can agree on a difference that is only the sites' scatter, and the margin is only about one standard error of a difference. From each method's conduction edge, 29 levels lay on average 0.57 eV higher in r²SCAN than in the RPA with G₀W₀'s edge, and 0.40 higher in HSE06 (19 and 14% of G₀W₀'s gap). DD-PBE0's and HISS's differed from the RPA's by 2 and 5% of it (root mean squares), though their gaps are 17% wider. In a larger sample r²SCAN's offset from the RPA was about 60% greater in Ga₂O₃ than in In-rich films, and HSE06's 35% (from seven and eight levels), so both probably understate a fall in levels with Ga. Shallow forms may ionise in a larger cell, and are commonest in films with little Ga. We found no measured thermodynamic level or formation energy of this defect in an amorphous film, so those and their trends with composition are unchecked. HSE06's gap of amorphous InGaZnO₄ is 21% under measured ones, and DD-PBE0's and HISS's are 8 to 9% over."], "members": [{"member": "In:Ga:Zn = 1:0:0, cooled at 30 K/ps", "note": "Over 4 of 7 sites, with a standard error of about 0.09.", "r²SCAN": 0.45, "HSE06": 0.49, "DD-PBE0": 0.48, "HISS": 0.39}, {"member": "In:Ga:Zn = 5:0:1, cooled at 30 K/ps", "note": "Over 4 of 7 sites, with a standard error of about 0.28.", "r²SCAN": 0.01, "HSE06": 0.06, "DD-PBE0": 0.05, "HISS": -0.07, "HSE06, relaxed": 0.07}, {"member": "In:Ga:Zn = 2:0:1, cooled at 30 K/ps", "note": "Over 5 of 8 sites, with a standard error of about 0.08.", "HSE06": 0.2, "DD-PBE0": 0.19, "HISS": 0.07, "HSE06, relaxed": 0.2}, {"member": "In:Ga:Zn = 1:0:1, cooled at 10 K/ps", "note": "Over 4 of 7 sites, with a standard error of about 0.09.", "r²SCAN": 0.29, "HSE06": 0.32, "DD-PBE0": 0.31, "HISS": 0.17}, {"member": "In:Ga:Zn = 1:0:2, cooled at 10 K/ps", "note": "Over 5 of 7 sites, with a standard error of about 0.03.", "r²SCAN": 0.34, "HSE06": 0.38, "DD-PBE0": 0.37, "HISS": 0.26, "HSE06, relaxed": 0.38}, {"member": "In:Ga:Zn = 1:0:3, cooled at 30 K/ps", "note": "Over 6 of 7 sites, with a standard error of about 0.10.", "HSE06": 0.2, "DD-PBE0": 0.18, "HISS": 0.06, "HSE06, relaxed": 0.2}, {"member": "In:Ga:Zn = 1:0:5, cooled at 30 K/ps", "note": "Over 5 of 6 sites, with a standard error of about 0.06.", "r²SCAN": -0.02, "HSE06": 0.0, "DD-PBE0": -0.01, "HISS": -0.2, "HSE06, relaxed": 0.01}]}, {"quantity": "the mean over sites of the energy of filling the same site's vacancy from H₂, from charge +2 to 0, for each H and with electrons at the conduction edge, in eV", "methods_and_checks": ["Plane-wave PAW DFT, in periodic amorphous cells of about 72 metal atoms that a learned potential quenched and r²SCAN relaxed. r²SCAN found the structures, and the hybrids are single points there. DD-PBE0 has 1/ε∞ of exact exchange, and HISS is a double range-separated hybrid. \"HSE06, relaxed\" is no single point, but has each structure converged again in HSE06. At each charge DFT relaxed starting structures about the site, and for a full shell that stayed there a learned potential proposed more. The lowest form at the site was taken, which needn't be the lowest in the cell. Where hops were searched, it then settled, step by step, into any lower minimum that it reaches with its electrons kept, either over less than 0.2 eV or, if that minimum is no hop away, by a way no higher than its lowest hop. Values are for the settled form unless they say otherwise. At charge 0 only forms with both H on metals were searched, and others may lie lower. At +2, which was searched less widely, the pair is H₂, or one H on metal with a hydroxyl near it. A formation energy has the Fermi level at the conduction edge, counts O from ½O₂ and H from ½H₂ at rest, and has Kumagai and Oba's correction for a charge's images. A level (q/q′) is the Fermi level at which those charges tie. Levels are counted from the same method's conduction edge in the perfect cell, with its atoms at rest, so a negative one is in the gap and a positive one in the band. A site that has no such form, as one that traps nothing, has no value. Two sites of a cell that give the same values, as where they lead to one form, count once. The methods share their sites, so they can agree on a difference that is only the sites' scatter, and the margin is only about one standard error of a difference. From each method's conduction edge, 29 levels lay on average 0.57 eV higher in r²SCAN than in the RPA with G₀W₀'s edge, and 0.40 higher in HSE06 (19 and 14% of G₀W₀'s gap). DD-PBE0's and HISS's differed from the RPA's by 2 and 5% of it (root mean squares), though their gaps are 17% wider. In a larger sample r²SCAN's offset from the RPA was about 60% greater in Ga₂O₃ than in In-rich films, and HSE06's 35% (from seven and eight levels), so both probably understate a fall in levels with Ga. Shallow forms may ionise in a larger cell, and are commonest in films with little Ga. We found no measured thermodynamic level or formation energy of this defect in an amorphous film, so those and their trends with composition are unchecked. HSE06's gap of amorphous InGaZnO₄ is 21% under measured ones, and DD-PBE0's and HISS's are 8 to 9% over."], "members": [{"member": "In:Ga:Zn = 1:0:0, cooled at 30 K/ps", "note": "Over 4 of 7 sites, with a standard error of about 0.12.", "r²SCAN": 1.12, "HSE06": 1.01, "DD-PBE0": 0.73, "HISS": 0.58, "HSE06, relaxed": 0.97}, {"member": "In:Ga:Zn = 5:0:1, cooled at 30 K/ps", "note": "Over 5 of 7 sites, with a standard error of about 0.11.", "r²SCAN": 0.79, "HSE06": 0.68, "DD-PBE0": 0.39, "HISS": 0.27, "HSE06, relaxed": 0.65}, {"member": "In:Ga:Zn = 2:0:1, cooled at 30 K/ps", "note": "Over 8 of 8 sites, with a standard error of about 0.20.", "r²SCAN": 0.84, "HSE06": 0.69, "DD-PBE0": 0.4, "HISS": 0.25}, {"member": "In:Ga:Zn = 1:0:1, cooled at 10 K/ps", "note": "Over 6 of 7 sites, with a standard error of about 0.11.", "r²SCAN": 0.76, "HSE06": 0.61, "DD-PBE0": 0.31, "HISS": 0.17}, {"member": "In:Ga:Zn = 1:0:2, cooled at 10 K/ps", "note": "Over 5 of 7 sites, with a standard error of about 0.27.", "r²SCAN": 0.37, "HSE06": 0.21, "DD-PBE0": -0.1, "HISS": -0.24, "HSE06, relaxed": 0.17}, {"member": "In:Ga:Zn = 1:0:3, cooled at 30 K/ps", "note": "Over 5 of 7 sites, with a standard error of about 0.15.", "r²SCAN": 0.65, "HSE06": 0.49, "DD-PBE0": 0.17, "HISS": 0.08, "HSE06, relaxed": 0.48}, {"member": "In:Ga:Zn = 1:0:5, cooled at 30 K/ps", "note": "Over 5 of 6 sites, with a standard error of about 0.09.", "r²SCAN": 0.34, "HSE06": 0.15, "DD-PBE0": -0.18, "HISS": -0.33, "HSE06, relaxed": 0.13}], "agreement": {"margin": 0.39, "all methods": {"on_each_member's_sign": {"agree": 1, "disagree": 0, "too_close_to_tell": 6}, "on_each_pair's_order": {"agree": 8, "disagree": 0, "too_close_to_tell": 13}}, "HSE06 against r²SCAN": {"on_each_member's_sign": {"agree": 5, "disagree": 0, "too_close_to_tell": 2}, "on_each_pair's_order": {"agree": 8, "disagree": 0, "too_close_to_tell": 13}, "mean_difference": -0.147, "mean_absolute_difference_as_percent_of_the_mean_size": 21.1, "mean_absolute_difference_in_changes_between_members_as_percent_of_their_mean_size": null}, "DD-PBE0 against r²SCAN": {"on_each_member's_sign": {"agree": 2, "disagree": 0, "too_close_to_tell": 5}, "on_each_pair's_order": {"agree": 8, "disagree": 0, "too_close_to_tell": 13}, "mean_difference": -0.45, "mean_absolute_difference_as_percent_of_the_mean_size": 64.7, "mean_absolute_difference_in_changes_between_members_as_percent_of_their_mean_size": null}, "HISS against r²SCAN": {"on_each_member's_sign": {"agree": 1, "disagree": 0, "too_close_to_tell": 6}, "on_each_pair's_order": {"agree": 8, "disagree": 0, "too_close_to_tell": 13}, "mean_difference": -0.584, "mean_absolute_difference_as_percent_of_the_mean_size": 84.0, "mean_absolute_difference_in_changes_between_members_as_percent_of_their_mean_size": null}, "HSE06, relaxed against r²SCAN": {"on_each_member's_sign": {"agree": 3, "disagree": 0, "too_close_to_tell": 2}, "on_each_pair's_order": {"agree": 5, "disagree": 0, "too_close_to_tell": 5}, "mean_difference": -0.174, "mean_absolute_difference_as_percent_of_the_mean_size": 26.6, "mean_absolute_difference_in_changes_between_members_as_percent_of_their_mean_size": 9.6}}}, {"quantity": "the mean over sites of the barrier of the lowest hop found at charge 0 (from two H on metals to one H on metal and a hydroxyl), in eV", "methods_and_checks": ["Plane-wave PAW DFT, in periodic amorphous cells of about 72 metal atoms that a learned potential quenched and r²SCAN relaxed. r²SCAN found the structures, and the hybrids are single points there. DD-PBE0 has 1/ε∞ of exact exchange, and HISS is a double range-separated hybrid. \"HSE06, relaxed\" is no single point, but has each structure converged again in HSE06. At each charge DFT relaxed starting structures about the site, and for a full shell that stayed there a learned potential proposed more. The lowest form at the site was taken, which needn't be the lowest in the cell. Where hops were searched, it then settled, step by step, into any lower minimum that it reaches with its electrons kept, either over less than 0.2 eV or, if that minimum is no hop away, by a way no higher than its lowest hop. Values are for the settled form unless they say otherwise. At charge 0 only forms with both H on metals were searched, and others may lie lower. At +2, which was searched less widely, the pair is H₂, or one H on metal with a hydroxyl near it. A hop moves an O or H by over 1.5 Å to another site, or changes what an H is bonded to. It keeps any trapped electrons at every minimum and saddle on its way, and in r²SCAN has a barrier back of at least 0.15 eV. Its barrier is r²SCAN's highest saddle over the start, with no zero-point energy or correction for images. Where it has several, those within 0.1 eV of that one were tested too, and some lower ones, as where its prefactor is large. Its rate adds the waiting time over any of them that lengthens the wait by a quarter or more in some method. An untested one may still be the slowest. A rate is along that one way, and counts no time in any minimum but the start. A hop's end may fall further. A single hop may be undone, so these aren't the activation energies of diffusion. A hop is a site's lowest of its sort in r²SCAN, even where the defect would sooner ionise. A site has no value where none of that sort was converged, and may have none where its search suggests a lower one, so those that have one needn't be typical. Nor has it one in a method in which the hop is shallow, with a filled level at its start or a counted saddle over the conduction edge or within 0.3 eV of it. Two sites of a cell that give the same values, as where they lead to one form, count once. The methods share their sites, so they can agree on a difference that is only the sites' scatter, and the margin is only about one standard error of a difference. Against the RPA at the same structures, 36 barriers of defects with H were on average 12% lower in r²SCAN, and 7 to 8% in HSE06 and DD-PBE0, while HISS's scattered by 12%. For 24 of bare vacancies, the root mean square difference was 5% in HSE06 and DD-PBE0, 10% in r²SCAN and 14% in HISS. Converged again in cells eight times as large, in r²SCAN at the lower cutoff, 61 barriers moved by 0.10 eV (root mean square; 12% of their mean), and most where the defect rearranges the film widely. Nine more had saddles whose filled level lay over r²SCAN's conduction edge or within 0.3 eV of it, and at least four of those ionised. Even with their electrons kept at the defect, the nine fell by 25% on average (17% in HSE06 at those structures), and two by over 75%. We found no measured barrier or rate that is known to be this defect's, so these values are unchecked. Models of films' anneals and transistors' drift that were built on like calculations have missed their tests against measurements."], "members": [{"member": "In:Ga:Zn = 1:0:0, cooled at 30 K/ps", "note": "Over 4 of 7 sites, with a standard error of about 0.11. In r²SCAN the defect would probably ionise first at 2 of them.", "r²SCAN": 1.2, "HSE06": 1.21, "DD-PBE0": 1.21, "HISS": 1.41}, {"member": "In:Ga:Zn = 5:0:1, cooled at 30 K/ps", "note": "Over 4 of 7 sites, with a standard error of about 0.11. In r²SCAN the hop is shallow at 1 of them, where a larger cell would probably lower its barrier.", "HSE06": 1.08, "DD-PBE0": 1.09, "HISS": 1.3, "HSE06, relaxed": 1.1}, {"member": "In:Ga:Zn = 1:0:1, cooled at 10 K/ps", "note": "Over 4 of 7 sites, with a standard error of about 0.33. In r²SCAN the hop is shallow at 3 of them, where a larger cell would probably lower its barrier.", "HSE06": 1.04, "DD-PBE0": 1.06, "HISS": 1.21, "HSE06, relaxed": 1.04}, {"member": "In:Ga:Zn = 1:0:2, cooled at 10 K/ps", "note": "Over 5 of 7 sites, with a standard error of about 0.15. In r²SCAN the hop is shallow at 2 of them, where a larger cell would probably lower its barrier.", "HSE06": 1.17, "DD-PBE0": 1.18, "HISS": 1.38, "HSE06, relaxed": 1.16}, {"member": "In:Ga:Zn = 1:0:5, cooled at 30 K/ps", "note": "Over 5 of 6 sites, with a standard error of about 0.17. In r²SCAN the hop is shallow at 4 of them, where a larger cell would probably lower its barrier.", "HSE06": 1.19, "DD-PBE0": 1.21, "HISS": 1.47, "HSE06, relaxed": 1.19}], "agreement": {"margin": 0.46, "all methods": {"on_each_member's_sign": {"agree": 5, "disagree": 0}, "on_each_pair's_order": {"agree": 0, "disagree": 0, "too_close_to_tell": 10}}, "DD-PBE0 against HSE06": {"on_each_member's_sign": {"agree": 5, "disagree": 0}, "on_each_pair's_order": {"agree": 0, "disagree": 0, "too_close_to_tell": 10}, "mean_difference": 0.012, "mean_absolute_difference_as_percent_of_the_mean_size": 1.1, "mean_absolute_difference_in_changes_between_members_as_percent_of_their_mean_size": null}, "HISS against HSE06": {"on_each_member's_sign": {"agree": 5, "disagree": 0}, "on_each_pair's_order": {"agree": 0, "disagree": 0, "too_close_to_tell": 10}, "mean_difference": 0.216, "mean_absolute_difference_as_percent_of_the_mean_size": 19.0, "mean_absolute_difference_in_changes_between_members_as_percent_of_their_mean_size": null}, "HSE06, relaxed against HSE06": {"on_each_member's_sign": {"agree": 4, "disagree": 0}, "on_each_pair's_order": {"agree": 0, "disagree": 0, "too_close_to_tell": 6}, "mean_difference": 0.0025, "mean_absolute_difference_as_percent_of_the_mean_size": 0.7, "mean_absolute_difference_in_changes_between_members_as_percent_of_their_mean_size": null}}}, {"quantity": "the mean over sites of log10 of the rate per second of the lowest hop found at charge 0 (from two H on metals to one H on metal and a hydroxyl), at 400 °C", "methods_and_checks": ["Plane-wave PAW DFT, in periodic amorphous cells of about 72 metal atoms that a learned potential quenched and r²SCAN relaxed. r²SCAN found the structures, and the hybrids are single points there. DD-PBE0 has 1/ε∞ of exact exchange, and HISS is a double range-separated hybrid. \"HSE06, relaxed\" is no single point, but has each structure converged again in HSE06. At each charge DFT relaxed starting structures about the site, and for a full shell that stayed there a learned potential proposed more. The lowest form at the site was taken, which needn't be the lowest in the cell. Where hops were searched, it then settled, step by step, into any lower minimum that it reaches with its electrons kept, either over less than 0.2 eV or, if that minimum is no hop away, by a way no higher than its lowest hop. Values are for the settled form unless they say otherwise. At charge 0 only forms with both H on metals were searched, and others may lie lower. At +2, which was searched less widely, the pair is H₂, or one H on metal with a hydroxyl near it. A hop moves an O or H by over 1.5 Å to another site, or changes what an H is bonded to. It keeps any trapped electrons at every minimum and saddle on its way, and in r²SCAN has a barrier back of at least 0.15 eV. Its barrier is r²SCAN's highest saddle over the start, with no zero-point energy or correction for images. Where it has several, those within 0.1 eV of that one were tested too, and some lower ones, as where its prefactor is large. Its rate adds the waiting time over any of them that lengthens the wait by a quarter or more in some method. An untested one may still be the slowest. A rate is along that one way, and counts no time in any minimum but the start. A hop's end may fall further. A single hop may be undone, so these aren't the activation energies of diffusion. A hop is a site's lowest of its sort in r²SCAN, even where the defect would sooner ionise. A site has no value where none of that sort was converged, and may have none where its search suggests a lower one, so those that have one needn't be typical. Nor has it one in a method in which the hop is shallow, with a filled level at its start or a counted saddle over the conduction edge or within 0.3 eV of it. Rates are from harmonic transition-state theory with quantum modes and no thermal expansion, times Skodje and Truhlar's tunnelling factor for a parabolic barrier. A prefactor is one saddle's rate divided by exp(−barrier/kT), so it includes the zero-point energy, which the barrier leaves out. Every method's rate has r²SCAN's prefactor, in which any other mode within 15 cm⁻¹ of zero counts as 15. Two sites of a cell that give the same values, as where they lead to one form, count once. The methods share their sites, so they can agree on a difference that is only the sites' scatter, and the margin is only about one standard error of a difference. Against the RPA at the same structures, 36 barriers of defects with H were on average 12% lower in r²SCAN, and 7 to 8% in HSE06 and DD-PBE0, while HISS's scattered by 12%. For 24 of bare vacancies, the root mean square difference was 5% in HSE06 and DD-PBE0, 10% in r²SCAN and 14% in HISS. Converged again in cells eight times as large, in r²SCAN at the lower cutoff, 61 barriers moved by 0.10 eV (root mean square; 12% of their mean), and most where the defect rearranges the film widely. Nine more had saddles whose filled level lay over r²SCAN's conduction edge or within 0.3 eV of it, and at least four of those ionised. Even with their electrons kept at the defect, the nine fell by 25% on average (17% in HSE06 at those structures), and two by over 75%. We found no measured barrier or rate that is known to be this defect's, so these values are unchecked. Models of films' anneals and transistors' drift that were built on like calculations have missed their tests against measurements."], "members": [{"member": "In:Ga:Zn = 1:0:0, cooled at 30 K/ps", "note": "Over 4 of 7 sites, with a standard error of about 0.76. In r²SCAN the defect would probably ionise first at 2 of them.", "r²SCAN": 4.9, "HSE06": 4.8, "DD-PBE0": 4.8, "HISS": 3.3}, {"member": "In:Ga:Zn = 5:0:1, cooled at 30 K/ps", "note": "Over 4 of 7 sites, with a standard error of about 0.93. In r²SCAN the hop is shallow at 1 of them, where a larger cell would probably lower its barrier.", "HSE06": 6.0, "DD-PBE0": 5.9, "HISS": 4.3, "HSE06, relaxed": 5.9}, {"member": "In:Ga:Zn = 1:0:1, cooled at 10 K/ps", "note": "Over 4 of 7 sites, with a standard error of about 2.45. In r²SCAN the hop is shallow at 3 of them, where a larger cell would probably lower its barrier.", "HSE06": 5.6, "DD-PBE0": 5.4, "HISS": 4.3, "HSE06, relaxed": 5.6}, {"member": "In:Ga:Zn = 1:0:2, cooled at 10 K/ps", "note": "Over 5 of 7 sites, with a standard error of about 1.07. In r²SCAN the hop is shallow at 2 of them, where a larger cell would probably lower its barrier.", "HSE06": 4.9, "DD-PBE0": 4.9, "HISS": 3.3, "HSE06, relaxed": 5.0}, {"member": "In:Ga:Zn = 1:0:5, cooled at 30 K/ps", "note": "Over 5 of 6 sites, with a standard error of about 1.02. In r²SCAN the hop is shallow at 4 of them, where a larger cell would probably lower its barrier.", "HSE06": 5.5, "DD-PBE0": 5.4, "HISS": 3.4, "HSE06, relaxed": 5.5}], "agreement": {"margin": 3.46, "all methods": {"on_each_member's_sign": {"agree": 2, "disagree": 0, "too_close_to_tell": 3}, "on_each_pair's_order": {"agree": 0, "disagree": 0, "too_close_to_tell": 10}}, "DD-PBE0 against HSE06": {"on_each_member's_sign": {"agree": 5, "disagree": 0}, "on_each_pair's_order": {"agree": 0, "disagree": 0, "too_close_to_tell": 10}, "mean_difference": -0.08, "mean_absolute_difference_as_percent_of_the_mean_size": 1.5, "mean_absolute_difference_in_changes_between_members_as_percent_of_their_mean_size": null}, "HISS against HSE06": {"on_each_member's_sign": {"agree": 2, "disagree": 0, "too_close_to_tell": 3}, "on_each_pair's_order": {"agree": 0, "disagree": 0, "too_close_to_tell": 10}, "mean_difference": -1.64, "mean_absolute_difference_as_percent_of_the_mean_size": 30.6, "mean_absolute_difference_in_changes_between_members_as_percent_of_their_mean_size": null}, "HSE06, relaxed against HSE06": {"on_each_member's_sign": {"agree": 4, "disagree": 0}, "on_each_pair's_order": {"agree": 0, "disagree": 0, "too_close_to_tell": 6}, "mean_difference": 0.0, "mean_absolute_difference_as_percent_of_the_mean_size": 0.9, "mean_absolute_difference_in_changes_between_members_as_percent_of_their_mean_size": null}}}, {"quantity": "the mean over sites of the barrier of the lowest hop found at charge 0 (H moves among the metals), in eV", "methods_and_checks": ["Plane-wave PAW DFT, in periodic amorphous cells of about 72 metal atoms that a learned potential quenched and r²SCAN relaxed. r²SCAN found the structures, and the hybrids are single points there. DD-PBE0 has 1/ε∞ of exact exchange, and HISS is a double range-separated hybrid. \"HSE06, relaxed\" is no single point, but has each structure converged again in HSE06. At each charge DFT relaxed starting structures about the site, and for a full shell that stayed there a learned potential proposed more. The lowest form at the site was taken, which needn't be the lowest in the cell. Where hops were searched, it then settled, step by step, into any lower minimum that it reaches with its electrons kept, either over less than 0.2 eV or, if that minimum is no hop away, by a way no higher than its lowest hop. Values are for the settled form unless they say otherwise. At charge 0 only forms with both H on metals were searched, and others may lie lower. At +2, which was searched less widely, the pair is H₂, or one H on metal with a hydroxyl near it. A hop moves an O or H by over 1.5 Å to another site, or changes what an H is bonded to. It keeps any trapped electrons at every minimum and saddle on its way, and in r²SCAN has a barrier back of at least 0.15 eV. Its barrier is r²SCAN's highest saddle over the start, with no zero-point energy or correction for images. Where it has several, those within 0.1 eV of that one were tested too, and some lower ones, as where its prefactor is large. Its rate adds the waiting time over any of them that lengthens the wait by a quarter or more in some method. An untested one may still be the slowest. A rate is along that one way, and counts no time in any minimum but the start. A hop's end may fall further. A single hop may be undone, so these aren't the activation energies of diffusion. A hop is a site's lowest of its sort in r²SCAN, even where the defect would sooner ionise. A site has no value where none of that sort was converged, and may have none where its search suggests a lower one, so those that have one needn't be typical. Nor has it one in a method in which the hop is shallow, with a filled level at its start or a counted saddle over the conduction edge or within 0.3 eV of it. Two sites of a cell that give the same values, as where they lead to one form, count once. The methods share their sites, so they can agree on a difference that is only the sites' scatter, and the margin is only about one standard error of a difference. Against the RPA at the same structures, 36 barriers of defects with H were on average 12% lower in r²SCAN, and 7 to 8% in HSE06 and DD-PBE0, while HISS's scattered by 12%. For 24 of bare vacancies, the root mean square difference was 5% in HSE06 and DD-PBE0, 10% in r²SCAN and 14% in HISS. Converged again in cells eight times as large, in r²SCAN at the lower cutoff, 61 barriers moved by 0.10 eV (root mean square; 12% of their mean), and most where the defect rearranges the film widely. Nine more had saddles whose filled level lay over r²SCAN's conduction edge or within 0.3 eV of it, and at least four of those ionised. Even with their electrons kept at the defect, the nine fell by 25% on average (17% in HSE06 at those structures), and two by over 75%. We found no measured barrier or rate that is known to be this defect's, so these values are unchecked. Models of films' anneals and transistors' drift that were built on like calculations have missed their tests against measurements."], "members": [{"member": "In:Ga:Zn = 1:0:0, cooled at 30 K/ps", "note": "Over 6 of 7 sites, with a standard error of about 0.19. In r²SCAN the defect would probably ionise first at 2 of them.", "r²SCAN": 0.72, "HSE06": 0.7, "DD-PBE0": 0.7, "HISS": 0.71, "HSE06, relaxed": 0.69}, {"member": "In:Ga:Zn = 5:0:1, cooled at 30 K/ps", "note": "Over 6 of 7 sites, with a standard error of about 0.09.", "r²SCAN": 0.71, "HSE06": 0.71, "DD-PBE0": 0.71, "HISS": 0.76, "HSE06, relaxed": 0.72}, {"member": "In:Ga:Zn = 2:0:1, cooled at 30 K/ps", "note": "Over 7 of 8 sites, with a standard error of about 0.17. In r²SCAN the defect would probably ionise first at 2 of them.", "r²SCAN": 0.84, "HSE06": 0.91, "DD-PBE0": 0.91, "HISS": 1.01, "HSE06, relaxed": 0.91}, {"member": "In:Ga:Zn = 1:0:1, cooled at 10 K/ps", "note": "Over 6 of 7 sites, with a standard error of about 0.08.", "r²SCAN": 0.65, "HSE06": 0.66, "DD-PBE0": 0.66, "HISS": 0.72}, {"member": "In:Ga:Zn = 1:0:2, cooled at 10 K/ps", "note": "Over 6 of 7 sites, with a standard error of about 0.14.", "r²SCAN": 0.65, "HSE06": 0.69, "DD-PBE0": 0.69, "HISS": 0.78, "HSE06, relaxed": 0.7}, {"member": "In:Ga:Zn = 1:0:3, cooled at 30 K/ps", "note": "Over 5 of 7 sites, with a standard error of about 0.06.", "r²SCAN": 0.54, "HSE06": 0.51, "DD-PBE0": 0.51, "HISS": 0.48, "HSE06, relaxed": 0.51}, {"member": "In:Ga:Zn = 1:0:5, cooled at 30 K/ps", "note": "Over 6 of 6 sites, with a standard error of about 0.09. In r²SCAN the defect would probably ionise first at 1 of them.", "r²SCAN": 0.88, "HSE06": 0.93, "DD-PBE0": 0.94, "HISS": 1.1, "HSE06, relaxed": 0.92}], "agreement": {"margin": 0.27, "all methods": {"on_each_member's_sign": {"agree": 7, "disagree": 0}, "on_each_pair's_order": {"agree": 2, "disagree": 0, "too_close_to_tell": 19}}, "HSE06 against r²SCAN": {"on_each_member's_sign": {"agree": 7, "disagree": 0}, "on_each_pair's_order": {"agree": 2, "disagree": 0, "too_close_to_tell": 19}, "mean_difference": 0.0171, "mean_absolute_difference_as_percent_of_the_mean_size": 4.4, "mean_absolute_difference_in_changes_between_members_as_percent_of_their_mean_size": null}, "DD-PBE0 against r²SCAN": {"on_each_member's_sign": {"agree": 7, "disagree": 0}, "on_each_pair's_order": {"agree": 2, "disagree": 0, "too_close_to_tell": 19}, "mean_difference": 0.0186, "mean_absolute_difference_as_percent_of_the_mean_size": 4.6, "mean_absolute_difference_in_changes_between_members_as_percent_of_their_mean_size": null}, "HISS against r²SCAN": {"on_each_member's_sign": {"agree": 7, "disagree": 0}, "on_each_pair's_order": {"agree": 2, "disagree": 0, "too_close_to_tell": 19}, "mean_difference": 0.0814, "mean_absolute_difference_as_percent_of_the_mean_size": 14.2, "mean_absolute_difference_in_changes_between_members_as_percent_of_their_mean_size": null}, "HSE06, relaxed against r²SCAN": {"on_each_member's_sign": {"agree": 6, "disagree": 0}, "on_each_pair's_order": {"agree": 2, "disagree": 0, "too_close_to_tell": 13}, "mean_difference": 0.0183, "mean_absolute_difference_as_percent_of_the_mean_size": 5.3, "mean_absolute_difference_in_changes_between_members_as_percent_of_their_mean_size": null}}}, {"quantity": "the mean over sites of log10 of the rate per second of the lowest hop found at charge 0 (H moves among the metals), at 400 °C", "methods_and_checks": ["Plane-wave PAW DFT, in periodic amorphous cells of about 72 metal atoms that a learned potential quenched and r²SCAN relaxed. r²SCAN found the structures, and the hybrids are single points there. DD-PBE0 has 1/ε∞ of exact exchange, and HISS is a double range-separated hybrid. \"HSE06, relaxed\" is no single point, but has each structure converged again in HSE06. At each charge DFT relaxed starting structures about the site, and for a full shell that stayed there a learned potential proposed more. The lowest form at the site was taken, which needn't be the lowest in the cell. Where hops were searched, it then settled, step by step, into any lower minimum that it reaches with its electrons kept, either over less than 0.2 eV or, if that minimum is no hop away, by a way no higher than its lowest hop. Values are for the settled form unless they say otherwise. At charge 0 only forms with both H on metals were searched, and others may lie lower. At +2, which was searched less widely, the pair is H₂, or one H on metal with a hydroxyl near it. A hop moves an O or H by over 1.5 Å to another site, or changes what an H is bonded to. It keeps any trapped electrons at every minimum and saddle on its way, and in r²SCAN has a barrier back of at least 0.15 eV. Its barrier is r²SCAN's highest saddle over the start, with no zero-point energy or correction for images. Where it has several, those within 0.1 eV of that one were tested too, and some lower ones, as where its prefactor is large. Its rate adds the waiting time over any of them that lengthens the wait by a quarter or more in some method. An untested one may still be the slowest. A rate is along that one way, and counts no time in any minimum but the start. A hop's end may fall further. A single hop may be undone, so these aren't the activation energies of diffusion. A hop is a site's lowest of its sort in r²SCAN, even where the defect would sooner ionise. A site has no value where none of that sort was converged, and may have none where its search suggests a lower one, so those that have one needn't be typical. Nor has it one in a method in which the hop is shallow, with a filled level at its start or a counted saddle over the conduction edge or within 0.3 eV of it. Rates are from harmonic transition-state theory with quantum modes and no thermal expansion, times Skodje and Truhlar's tunnelling factor for a parabolic barrier. A prefactor is one saddle's rate divided by exp(−barrier/kT), so it includes the zero-point energy, which the barrier leaves out. Every method's rate has r²SCAN's prefactor, in which any other mode within 15 cm⁻¹ of zero counts as 15. Two sites of a cell that give the same values, as where they lead to one form, count once. The methods share their sites, so they can agree on a difference that is only the sites' scatter, and the margin is only about one standard error of a difference. Against the RPA at the same structures, 36 barriers of defects with H were on average 12% lower in r²SCAN, and 7 to 8% in HSE06 and DD-PBE0, while HISS's scattered by 12%. For 24 of bare vacancies, the root mean square difference was 5% in HSE06 and DD-PBE0, 10% in r²SCAN and 14% in HISS. Converged again in cells eight times as large, in r²SCAN at the lower cutoff, 61 barriers moved by 0.10 eV (root mean square; 12% of their mean), and most where the defect rearranges the film widely. Nine more had saddles whose filled level lay over r²SCAN's conduction edge or within 0.3 eV of it, and at least four of those ionised. Even with their electrons kept at the defect, the nine fell by 25% on average (17% in HSE06 at those structures), and two by over 75%. We found no measured barrier or rate that is known to be this defect's, so these values are unchecked. Models of films' anneals and transistors' drift that were built on like calculations have missed their tests against measurements."], "members": [{"member": "In:Ga:Zn = 1:0:0, cooled at 30 K/ps", "note": "Over 6 of 7 sites, with a standard error of about 1.39. In r²SCAN the defect would probably ionise first at 2 of them.", "r²SCAN": 7.4, "HSE06": 7.6, "DD-PBE0": 7.6, "HISS": 7.4, "HSE06, relaxed": 7.6}, {"member": "In:Ga:Zn = 5:0:1, cooled at 30 K/ps", "note": "Over 6 of 7 sites, with a standard error of about 0.69.", "r²SCAN": 7.9, "HSE06": 7.9, "DD-PBE0": 7.9, "HISS": 7.5, "HSE06, relaxed": 7.9}, {"member": "In:Ga:Zn = 2:0:1, cooled at 30 K/ps", "note": "Over 7 of 8 sites, with a standard error of about 1.29. In r²SCAN the defect would probably ionise first at 2 of them.", "r²SCAN": 6.9, "HSE06": 6.4, "DD-PBE0": 6.4, "HISS": 5.7, "HSE06, relaxed": 6.4}, {"member": "In:Ga:Zn = 1:0:1, cooled at 10 K/ps", "note": "Over 6 of 7 sites, with a standard error of about 0.53.", "r²SCAN": 8.4, "HSE06": 8.4, "DD-PBE0": 8.4, "HISS": 8.1}, {"member": "In:Ga:Zn = 1:0:2, cooled at 10 K/ps", "note": "Over 6 of 7 sites, with a standard error of about 0.93.", "r²SCAN": 8.6, "HSE06": 8.3, "DD-PBE0": 8.3, "HISS": 7.7, "HSE06, relaxed": 8.3}, {"member": "In:Ga:Zn = 1:0:3, cooled at 30 K/ps", "note": "Over 4 of 7 sites, with a standard error of about 0.16.", "r²SCAN": 9.1, "HSE06": 9.4, "DD-PBE0": 9.4, "HISS": 9.6, "HSE06, relaxed": 9.4}, {"member": "In:Ga:Zn = 1:0:5, cooled at 30 K/ps", "note": "Over 6 of 6 sites, with a standard error of about 0.79. In r²SCAN the defect would probably ionise first at 1 of them.", "r²SCAN": 7.5, "HSE06": 7.1, "DD-PBE0": 7.1, "HISS": 5.8, "HSE06, relaxed": 7.2}], "agreement": {"margin": 1.96, "all methods": {"on_each_member's_sign": {"agree": 7, "disagree": 0}, "on_each_pair's_order": {"agree": 1, "disagree": 0, "too_close_to_tell": 20}}, "HSE06 against r²SCAN": {"on_each_member's_sign": {"agree": 7, "disagree": 0}, "on_each_pair's_order": {"agree": 1, "disagree": 0, "too_close_to_tell": 20}, "mean_difference": -0.1, "mean_absolute_difference_as_percent_of_the_mean_size": 3.0, "mean_absolute_difference_in_changes_between_members_as_percent_of_their_mean_size": null}, "DD-PBE0 against r²SCAN": {"on_each_member's_sign": {"agree": 7, "disagree": 0}, "on_each_pair's_order": {"agree": 1, "disagree": 0, "too_close_to_tell": 20}, "mean_difference": -0.1, "mean_absolute_difference_as_percent_of_the_mean_size": 3.0, "mean_absolute_difference_in_changes_between_members_as_percent_of_their_mean_size": null}, "HISS against r²SCAN": {"on_each_member's_sign": {"agree": 7, "disagree": 0}, "on_each_pair's_order": {"agree": 1, "disagree": 0, "too_close_to_tell": 20}, "mean_difference": -0.571, "mean_absolute_difference_as_percent_of_the_mean_size": 9.0, "mean_absolute_difference_in_changes_between_members_as_percent_of_their_mean_size": null}, "HSE06, relaxed against r²SCAN": {"on_each_member's_sign": {"agree": 6, "disagree": 0}, "on_each_pair's_order": {"agree": 1, "disagree": 0, "too_close_to_tell": 14}, "mean_difference": -0.1, "mean_absolute_difference_as_percent_of_the_mean_size": 3.4, "mean_absolute_difference_in_changes_between_members_as_percent_of_their_mean_size": null}}}, {"quantity": "the mean over sites of the barrier of the lowest hop found at charge 0 (from two H on metals to H₂), in eV", "methods_and_checks": ["Plane-wave PAW DFT, in periodic amorphous cells of about 72 metal atoms that a learned potential quenched and r²SCAN relaxed. r²SCAN found the structures, and the hybrids are single points there. DD-PBE0 has 1/ε∞ of exact exchange, and HISS is a double range-separated hybrid. \"HSE06, relaxed\" is no single point, but has each structure converged again in HSE06. At each charge DFT relaxed starting structures about the site, and for a full shell that stayed there a learned potential proposed more. The lowest form at the site was taken, which needn't be the lowest in the cell. Where hops were searched, it then settled, step by step, into any lower minimum that it reaches with its electrons kept, either over less than 0.2 eV or, if that minimum is no hop away, by a way no higher than its lowest hop. Values are for the settled form unless they say otherwise. At charge 0 only forms with both H on metals were searched, and others may lie lower. At +2, which was searched less widely, the pair is H₂, or one H on metal with a hydroxyl near it. A hop moves an O or H by over 1.5 Å to another site, or changes what an H is bonded to. It keeps any trapped electrons at every minimum and saddle on its way, and in r²SCAN has a barrier back of at least 0.15 eV. Its barrier is r²SCAN's highest saddle over the start, with no zero-point energy or correction for images. Where it has several, those within 0.1 eV of that one were tested too, and some lower ones, as where its prefactor is large. Its rate adds the waiting time over any of them that lengthens the wait by a quarter or more in some method. An untested one may still be the slowest. A rate is along that one way, and counts no time in any minimum but the start. A hop's end may fall further. A single hop may be undone, so these aren't the activation energies of diffusion. A hop is a site's lowest of its sort in r²SCAN, even where the defect would sooner ionise. A site has no value where none of that sort was converged, and may have none where its search suggests a lower one, so those that have one needn't be typical. Nor has it one in a method in which the hop is shallow, with a filled level at its start or a counted saddle over the conduction edge or within 0.3 eV of it. Two sites of a cell that give the same values, as where they lead to one form, count once. The methods share their sites, so they can agree on a difference that is only the sites' scatter, and the margin is only about one standard error of a difference. Against the RPA at the same structures, 36 barriers of defects with H were on average 12% lower in r²SCAN, and 7 to 8% in HSE06 and DD-PBE0, while HISS's scattered by 12%. For 24 of bare vacancies, the root mean square difference was 5% in HSE06 and DD-PBE0, 10% in r²SCAN and 14% in HISS. Converged again in cells eight times as large, in r²SCAN at the lower cutoff, 61 barriers moved by 0.10 eV (root mean square; 12% of their mean), and most where the defect rearranges the film widely. Nine more had saddles whose filled level lay over r²SCAN's conduction edge or within 0.3 eV of it, and at least four of those ionised. Even with their electrons kept at the defect, the nine fell by 25% on average (17% in HSE06 at those structures), and two by over 75%. We found no measured barrier or rate that is known to be this defect's, so these values are unchecked. Models of films' anneals and transistors' drift that were built on like calculations have missed their tests against measurements."], "members": [{"member": "In:Ga:Zn = 1:0:1, cooled at 10 K/ps", "note": "Over 4 of 7 sites, with a standard error of about 0.06. In r²SCAN the hop is shallow at 4 of them, where a larger cell would probably lower its barrier.", "HSE06": 1.24, "DD-PBE0": 1.26, "HISS": 1.37, "HSE06, relaxed": 1.24}, {"member": "In:Ga:Zn = 1:0:3, cooled at 30 K/ps", "note": "Over 5 of 7 sites, with a standard error of about 0.19. In r²SCAN the defect would probably ionise first at 1 of them, and the hop is shallow at 5 of them, where a larger cell would probably lower its barrier.", "HSE06": 1.29, "DD-PBE0": 1.31, "HSE06, relaxed": 1.29}, {"member": "In:Ga:Zn = 1:0:5, cooled at 30 K/ps", "note": "Over 5 of 6 sites, with a standard error of about 0.12. In r²SCAN the defect would probably ionise first at 1 of them, and the hop is shallow at 5 of them, where a larger cell would probably lower its barrier.", "HSE06": 1.43, "DD-PBE0": 1.45, "HISS": 1.72, "HSE06, relaxed": 1.43}]}, {"quantity": "the mean over sites of log10 of the rate per second of the lowest hop found at charge 0 (from two H on metals to H₂), at 400 °C", "methods_and_checks": ["Plane-wave PAW DFT, in periodic amorphous cells of about 72 metal atoms that a learned potential quenched and r²SCAN relaxed. r²SCAN found the structures, and the hybrids are single points there. DD-PBE0 has 1/ε∞ of exact exchange, and HISS is a double range-separated hybrid. \"HSE06, relaxed\" is no single point, but has each structure converged again in HSE06. At each charge DFT relaxed starting structures about the site, and for a full shell that stayed there a learned potential proposed more. The lowest form at the site was taken, which needn't be the lowest in the cell. Where hops were searched, it then settled, step by step, into any lower minimum that it reaches with its electrons kept, either over less than 0.2 eV or, if that minimum is no hop away, by a way no higher than its lowest hop. Values are for the settled form unless they say otherwise. At charge 0 only forms with both H on metals were searched, and others may lie lower. At +2, which was searched less widely, the pair is H₂, or one H on metal with a hydroxyl near it. A hop moves an O or H by over 1.5 Å to another site, or changes what an H is bonded to. It keeps any trapped electrons at every minimum and saddle on its way, and in r²SCAN has a barrier back of at least 0.15 eV. Its barrier is r²SCAN's highest saddle over the start, with no zero-point energy or correction for images. Where it has several, those within 0.1 eV of that one were tested too, and some lower ones, as where its prefactor is large. Its rate adds the waiting time over any of them that lengthens the wait by a quarter or more in some method. An untested one may still be the slowest. A rate is along that one way, and counts no time in any minimum but the start. A hop's end may fall further. A single hop may be undone, so these aren't the activation energies of diffusion. A hop is a site's lowest of its sort in r²SCAN, even where the defect would sooner ionise. A site has no value where none of that sort was converged, and may have none where its search suggests a lower one, so those that have one needn't be typical. Nor has it one in a method in which the hop is shallow, with a filled level at its start or a counted saddle over the conduction edge or within 0.3 eV of it. Rates are from harmonic transition-state theory with quantum modes and no thermal expansion, times Skodje and Truhlar's tunnelling factor for a parabolic barrier. A prefactor is one saddle's rate divided by exp(−barrier/kT), so it includes the zero-point energy, which the barrier leaves out. Every method's rate has r²SCAN's prefactor, in which any other mode within 15 cm⁻¹ of zero counts as 15. Two sites of a cell that give the same values, as where they lead to one form, count once. The methods share their sites, so they can agree on a difference that is only the sites' scatter, and the margin is only about one standard error of a difference. Against the RPA at the same structures, 36 barriers of defects with H were on average 12% lower in r²SCAN, and 7 to 8% in HSE06 and DD-PBE0, while HISS's scattered by 12%. For 24 of bare vacancies, the root mean square difference was 5% in HSE06 and DD-PBE0, 10% in r²SCAN and 14% in HISS. Converged again in cells eight times as large, in r²SCAN at the lower cutoff, 61 barriers moved by 0.10 eV (root mean square; 12% of their mean), and most where the defect rearranges the film widely. Nine more had saddles whose filled level lay over r²SCAN's conduction edge or within 0.3 eV of it, and at least four of those ionised. Even with their electrons kept at the defect, the nine fell by 25% on average (17% in HSE06 at those structures), and two by over 75%. We found no measured barrier or rate that is known to be this defect's, so these values are unchecked. Models of films' anneals and transistors' drift that were built on like calculations have missed their tests against measurements."], "members": [{"member": "In:Ga:Zn = 1:0:1, cooled at 10 K/ps", "note": "Over 4 of 7 sites, with a standard error of about 0.55. In r²SCAN the hop is shallow at 4 of them, where a larger cell would probably lower its barrier.", "HSE06": 3.8, "DD-PBE0": 3.7, "HISS": 2.9, "HSE06, relaxed": 3.8}, {"member": "In:Ga:Zn = 1:0:3, cooled at 30 K/ps", "note": "Over 5 of 7 sites, with a standard error of about 1.30. In r²SCAN the defect would probably ionise first at 1 of them, and the hop is shallow at 5 of them, where a larger cell would probably lower its barrier.", "HSE06": 4.4, "DD-PBE0": 4.2, "HISS": 3.1, "HSE06, relaxed": 4.4}, {"member": "In:Ga:Zn = 1:0:5, cooled at 30 K/ps", "note": "Over 5 of 6 sites, with a standard error of about 0.80. In r²SCAN the defect would probably ionise first at 1 of them, and the hop is shallow at 5 of them, where a larger cell would probably lower its barrier.", "HSE06": 3.5, "DD-PBE0": 3.3, "HISS": 1.3, "HSE06, relaxed": 3.5}], "agreement": {"margin": 1.83, "all methods": {"on_each_member's_sign": {"agree": 2, "disagree": 0, "too_close_to_tell": 1}, "on_each_pair's_order": {"agree": 0, "disagree": 0, "too_close_to_tell": 3}}, "DD-PBE0 against HSE06": {"on_each_member's_sign": {"agree": 3, "disagree": 0}, "on_each_pair's_order": {"agree": 0, "disagree": 0, "too_close_to_tell": 3}, "mean_difference": -0.167, "mean_absolute_difference_as_percent_of_the_mean_size": 4.3, "mean_absolute_difference_in_changes_between_members_as_percent_of_their_mean_size": null}, "HISS against HSE06": {"on_each_member's_sign": {"agree": 2, "disagree": 0, "too_close_to_tell": 1}, "on_each_pair's_order": {"agree": 0, "disagree": 0, "too_close_to_tell": 3}, "mean_difference": -1.47, "mean_absolute_difference_as_percent_of_the_mean_size": 37.6, "mean_absolute_difference_in_changes_between_members_as_percent_of_their_mean_size": null}, "HSE06, relaxed against HSE06": {"on_each_member's_sign": {"agree": 3, "disagree": 0}, "on_each_pair's_order": {"agree": 0, "disagree": 0, "too_close_to_tell": 3}, "mean_difference": 0.0, "mean_absolute_difference_as_percent_of_the_mean_size": 0.0, "mean_absolute_difference_in_changes_between_members_as_percent_of_their_mean_size": null}}}]}